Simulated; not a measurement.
{"formula": "MoTeO6", "space_group": "R-3", "property": "dielectric response", "method": {"name": "r²SCAN perturbation theory, at 0 K", "program": "dft", "known_error": "In our tests against measurements, in r²SCAN, electronic permittivities over 5, in transition metals' compounds, were typically 16% too high (12 crystals), and static ones over 40 were from 6 to 130% too high, the largest worst (8, mostly measured at room temperature)."}, "notes": ["The indices and the reflectance, at normal incidence, hold well below the gap and above the vibrations, and the polarisability is by Clausius and Mossotti's relation. A single permittivity is a mean over directions, and the single index and the reflectance follow from the mean electronic permittivity. The principal indices are listed lowest first, and the birefringence is their spread.", "Tensors have x along a and y in the plane of a and b, and a Born tensor is that of the atom at its site's listed position, with a row for each direction of the field.", "The listed frequencies are harmonic, at Γ and transverse, with each degenerate set given once. Stability away from Γ wasn't calculated.", "The values leave out spin–orbit coupling.", "The remaining notes are on the crystal's structure and ground state.", "The gap in r²SCAN is typically 20 to 30% too narrow, by our tests."], "caution": "Some of these results are doubtful; see the notes after them.", "structure": {"cell": {"a": 5.05, "c": 13.12}, "sites": [["Mo", "3a", 0, 0, 0], ["Te", "3b", 0, 0, 0.5], ["O", "18f", -0.0002, 0.3927, 0.2506]], "relaxed_in": "r²SCAN", "starting_structure": "a calculated one from the Alexandria database"}, "values": {"static_permittivity": 53.9, "electronic_permittivity": 6.3, "ionic_permittivity": 47.6, "refractive_index": 2.51, "principal_refractive_indices": [2.487, 2.487, 2.558], "birefringence": 0.071, "reflectance_below_the_gap": 0.185, "electronic_polarisability_Å3_per_formula_unit": 14.7, "static_permittivity_tensor": [[50.2, 0, 0], [0, 50.2, 0], [0, 0, 61.4]], "electronic_permittivity_tensor": [[6.18, 0, 0], [0, 6.18, 0], [0, 0, 6.54]], "born_charges_e": [{"site": "Mo", "mean": 8.7, "tensor": [[8.57, -2.28, 0], [2.28, 8.57, 0], [0, 0, 8.96]]}, {"site": "Te", "mean": 8.29, "tensor": [[7.94, 2.16, 0], [-2.16, 7.94, 0], [0, 0, 8.98]]}, {"site": "O", "mean": -2.83, "tensor": [[-3.8, -0.89, 1.94], [-0.93, -1.71, 0.79], [2.0, 0.64, -2.99]]}], "infrared_active_frequencies_cm-1": [168, 177, 261, 279, 424, 427, 654, 674], "permittivity_that_each_adds": [25.7, 16.6, 0.21, 0.37, 1.31, 0.03, 1.28, 2.15], "other_optical_frequencies_cm-1": [192, 285, 424, 429, 633, 935], "highest_polar_longitudinal_frequency_cm-1": 896}, "ground_state": {"method": "r²SCAN", "program": "dft", "energy_above_hull_meV_per_atom": 56, "magnetic_order": "none"}, "notes_on_the_results": {"notes": ["The k-mesh may be coarse for the vibrations. It wasn't refined further, since a small error in their forces would change the static permittivity by under 4%.", "Of the 47.6 that the ions add to the mean permittivity, 25.7 comes from the vibration at 168 cm⁻¹ (kinetic energy 49% O, 27% Mo and 24% Te) and 16.6 from that at 177 cm⁻¹ (75% O and 19% Te). The polar vibrations' mean frequency, weighted by what each adds and taken over inverse squares, is 180 cm⁻¹.", "The lowest optical vibration's kinetic energy is 49% O, 27% Mo and 24% Te, and the highest one's 100% O.", "The structure's symmetry forbids piezoelectricity."]}, "run_times": {"this_property": ["r²SCAN DFPT Γ-point phonons, permittivity and Born charges with their ground state (8 atoms, 162 k-points, further k-points of its own for the field's response): 69 s on 16 vCPUs (Intel Xeon)."]}}